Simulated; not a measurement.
{"film": "amorphous In–Sc oxide (In:Sc = 5:1)", "defect": "one added H", "series": "Added H atoms in amorphous In–Sc oxide (In:Sc = 5:1), from site to site", "method": "Plane-wave PAW DFT in our DFT code, at the one k-point (¼, ¼, ¼) and at the film's own fixed lattice. r²SCAN found the structures, with the middle of a smooth cutoff at 330 eV in the searches and then at 540 eV. HSE06, DD-PBE0 and HISS are single points at those structures, at 510 eV. DD-PBE0 has 1/ε∞ = 0.246 of exact exchange, by the film's calculated ε∞, and HISS is a double range-separated hybrid. An even number of electrons was relaxed without spin, and then tested for a lower magnetic state in r²SCAN, but in the hybrids only at saddles with a narrow gap. \"HSE06, relaxed\" is no single point, but has each structure converged again in HSE06. At each charge DFT relaxed starting structures about the site, and for a full shell that stayed there a learned potential proposed more. The lowest form at the site was taken, which needn't be the lowest in the cell. Where hops were searched, it then settled, step by step, into any lower minimum that it reaches with its electrons kept, either over less than 0.2 eV or, if that minimum is no hop away, by a way no higher than its lowest hop. Values are for the settled form unless they say otherwise. H was searched throughout one sphere, of radius 3.5 Å about an O, so its forms lie at different places. At +1 it's a hydroxyl. At −1 it was searched as H⁻ on metal, and separately as a hydroxyl beside two electrons that metals trap within 4.2 Å of the H, and a level takes the lower of those in each method unless it says otherwise. That second search mostly began by drawing two metals together as the O between them made way, or by making room for a lone pair on any Sn, Sb or Ge. It had no learned potential, hops or settling, so how fast its form arises is unknown, and charge 0 wasn't started from it. A hop moves an O or H by over 1.5 Å to another site, or changes what an H is bonded to. It keeps any trapped electrons at every minimum and saddle on its way, and in r²SCAN has a barrier back of at least 0.15 eV. Its barrier is r²SCAN's highest saddle over the start, with no zero-point energy or correction for images. Where it has several, those within 0.1 eV of that one were tested too, and some lower ones, as where its prefactor is large. Its rate adds the waiting time over any of them that lengthens the wait by a quarter or more in some method. An untested one may still be the slowest. A rate is along that one way, and counts no time in any minimum but the start. A hop's end may fall further. A single hop may be undone, so these aren't the activation energies of diffusion. Climbing-image nudged elastic bands (NEBs) ran towards the likeliest neighbouring minima. A saddle was sought at each hump, and any that converged was relaxed down both sides, until saddles, or NEBs with no hump, joined the two ends, or a few rounds had run. The lowest hops found are given, with each sort of end in turn. Rates are from harmonic transition-state theory with quantum modes and no thermal expansion, times Skodje and Truhlar's tunnelling factor for a parabolic barrier. A prefactor is one saddle's rate divided by exp(−barrier/kT), so it includes the zero-point energy, which the barrier leaves out. Every method's rate has r²SCAN's prefactor, in which any other mode within 15 cm⁻¹ of zero counts as 15. The modes are the whole cell's, at the lower cutoff. Structures and charges are r²SCAN's. A metal counts as bonded to O and to H within 2.65 and 2.45 Å for In and 2.7 and 2.5 Å for Sc. A bond to O is broken or made if it passes that by 0.15 Å on both sides. Coordinates are in Å from the O, the vacant site, the H or the middle of two H.", "film's_making": "The film is modelled by 6 cubic and periodic cells of 150 atoms, with no surface and no hydrogen of their own. They're fully oxidised (In at +3, Sc at +3), so no cation dopes them, and they have no carriers. A learned potential cooled each from a melt, at 30 K/ps from 1,900 to 700 K, at no pressure. Its cations began mixed at random, and cells so small can't show whether they would separate. 2 more of this film's cells were dropped for beginning to crystallise. r²SCAN relaxed the cells to zero pressure, though a cube keeps a shear stress, mostly of 1 to 2 GPa, and aged them: it put a vacancy (neutral, and +2) or a proton at each O, or a hydride beside each metal atom, relaxed, undid that and relaxed again, and kept forms that were over 0.04 eV lower with no O–O or metal–metal bond. A wider search can still find lower ones. A sputtered or ALD film isn't made so, and its structure may differ.", "known_errors": "A random sample of defects was repeated, across some tens of amorphous oxides of In or Sn with various other cations. At the same structures, 55 r²SCAN barriers differed in VASP by 0.04 eV (root mean square; 5% of their mean). Against the RPA at the same structures, 227 barriers differed by 14% of their mean in r²SCAN, 8% in HSE06, 7% in DD-PBE0 and 18% in HISS (root mean squares). On average r²SCAN's were 7% lower, and HISS's 7% higher. The following tests are of the same methods in amorphous In–Ga–Zn oxides, and not in this film. At 34 sites r²SCAN's search was repeated with twice the effort and another seed. Of their 50 lowest barriers, 37 stayed within 0.05 eV. The rest moved by a median of 24%, and three several-fold, mostly as the defect began in another form. At the full cutoff and with opposite finite differences, 12 hops' r²SCAN prefactors moved by 0.08 of a decade (root mean square; 20%), but the harmonic approximation itself wasn't tested. Converged again in cells eight times as large, in r²SCAN at the lower cutoff, 61 barriers moved by 0.10 eV (root mean square; 12% of their mean), and most where the defect rearranges the film widely. Nine more had saddles whose filled level lay over r²SCAN's conduction edge or within 0.3 eV of it, and at least four of those ionised. Even with their electrons kept at the defect, the nine fell by 25% on average (17% in HSE06 at those structures), and two by over 75%. ", "lab_check": "Nothing that this method gives for defects in this film has been checked against measurements. Against six measured amorphous oxides with Sn or Mg, HSE06's gaps were on average 31% too narrow, and HISS's and DD-PBE0's 12 and 15% off (root mean squares). What follows is of the same method in oxides of In, Ga and Zn alone. We found no measurement of single hops in a film, or of H⁻'s, so only H⁺'s long-range diffusion was tested. For H⁺ in crystalline In₂O₃, HSE06's diffusivity at 450 °C was 6 times the measured one, within our bar of 30 times, but its activation energy was 44% (0.21 eV) too high, which misses our bar of 25%. In amorphous InGaZnO₄, HSE06's diffusivity (a geometric mean of eight cells) was off from four measured ones by a factor of 12 (from the logarithms' root mean square), within the bar of 30, being about 12 times too low at 100 °C and 19 times too high at 400. Its activation energy was 54% (0.44 eV) over the slope through those four, which misses the bar of 25%, and the other methods' were 46 to 68% over. The search was widened after the first comparison, in which HSE06 had a factor of 14 and 61%. The four are from one study, by way of a later paper's figure, of films rich in H whose ratio we took to be 1:1:1, and don't lie on one line: deuterium's slope up to 200 °C is 0.89 eV, and H's from 300 °C is 1.29. In crystalline ZnO, where we set no bar as measured slopes disagree, HSE06's diffusivity at 300 °C was about 85 times two measured ones, which traps may lower. Models of films' anneals and transistors' drift that were built on like calculations have missed their tests against measurements.", "cell": {"atoms": "In50 Sc10 O90", "side_Å": 12.49, "film's_density_g/cm³": 6.45}, "site": "cell 1, site 82, an O that was chosen at random, apart from its cell's others", "charges": [{"charge": "+1", "start": {"hydrogen_is": "a hydroxyl", "hydrogen": [{"nearest_O_Å": 0.98, "next_O_Å": 1.98, "between_those_O_Å": 2.72, "nearest_O's_metals": "In at 2.13 Å (5 O), In at 2.17 Å (6 O)", "Bader_charge_e": 0.62}]}, "search": "15 relaxations at neighbouring places, 38 NEBs and 48 saddles", "hops": [{"hop": "the proton moves to another O", "saddles_on_the_way": 2, "H_moves_Å": [1.27], "film's_change": {"furthest_move": "O by 0.58 Å", "move_over_0.5_Å": "2 O and 1 In", "bonds_broken": "2 In–O", "bonds_made": "3 In–O"}, "saddle": {"its_unstable_mode_moves_most": "H", "hydrogen": [{"nearest_O_Å": 1.213, "next_O_Å": 1.26, "between_those_O_Å": 2.43, "nearest_O's_metals": "In at 2.12 Å (6 O), In at 2.22 Å (6 O), In at 2.24 Å (6 O)", "Bader_charge_e": 0.62}], "atoms_within_3.5_Å_of_the_moving_H_xyz": "H 0.00 0.00 0.00; O 0.81 -0.31 0.85; O -1.10 0.07 -0.61; In -1.85 1.01 1.12; In 0.36 -2.38 0.64; O 0.69 2.46 -0.22; O 0.49 -2.32 -1.68; O 2.62 0.17 -1.32; In 3.01 -0.40 0.59; In -1.56 1.07 -2.46; O -1.76 -2.66 0.28; O 0.52 0.90 -3.04; In 1.14 -0.21 3.07; In -1.71 -2.19 -1.75; O -0.94 0.27 3.15; In 1.59 -0.95 -2.82; In 1.93 2.16 -1.85", "imaginary_wavenumber_cm⁻¹": 1090}, "end": {"hydrogen_is": "a hydroxyl", "hydrogen": [{"nearest_O_Å": 0.986, "next_O_Å": 1.86, "between_those_O_Å": 2.8, "nearest_O's_metals": "In at 2.20 Å (6 O), In at 2.21 Å (6 O), In at 2.24 Å (6 O)", "Bader_charge_e": 0.63}]}, "end_over_the_start_eV": {"r²SCAN": -0.08, "HSE06": -0.05, "DD-PBE0": -0.06, "HISS": -0.07, "HSE06, relaxed": -0.04}, "barrier_eV": {"r²SCAN": 0.3, "HSE06": 0.3, "DD-PBE0": 0.31, "HISS": 0.35, "HSE06, relaxed": 0.31}, "barrier's_range_across_methods": {"eV": 0.05, "percent_of_their_mean": 16}, "zero-point_change_eV": -0.11, "rates": {"100 °C": {"prefactor_THz": 120.0, "log10_of_the_rate_per_second": {"r²SCAN": 10.1, "HSE06": 10.0, "DD-PBE0": 9.9, "HISS": 9.4, "HSE06, relaxed": 10.0}, "range_in_decades": 0.7, "H's_rate_over_D's": 5.6}, "250 °C": {"prefactor_THz": 29.0, "log10_of_the_rate_per_second": {"r²SCAN": 10.6, "HSE06": 10.5, "DD-PBE0": 10.5, "HISS": 10.1, "HSE06, relaxed": 10.5}, "range_in_decades": 0.5, "H's_rate_over_D's": 3.3}, "400 °C": {"prefactor_THz": 15.0, "log10_of_the_rate_per_second": {"r²SCAN": 10.9, "HSE06": 10.9, "DD-PBE0": 10.9, "HISS": 10.6, "HSE06, relaxed": 10.9}, "range_in_decades": 0.4, "H's_rate_over_D's": 2.5}}}, {"hop": "the proton moves to another O", "saddles_on_the_way": 3, "H_moves_Å": [1.29], "film's_change": {"furthest_move": "O by 0.80 Å", "move_over_0.5_Å": "4 O and 3 In", "bonds_broken": "5 In–O", "bonds_made": "6 In–O"}, "saddle": {"its_unstable_mode_moves_most": "H", "hydrogen": [{"nearest_O_Å": 1.183, "next_O_Å": 1.28, "between_those_O_Å": 2.46, "nearest_O's_metals": "In at 2.11 Å (6 O), In at 2.14 Å (6 O), In at 2.34 Å (6 O)", "Bader_charge_e": 0.61}], "atoms_within_3.5_Å_of_the_moving_H_xyz": "H 0.00 0.00 0.00; O 0.73 0.89 0.25; O -0.87 -0.92 -0.20; In -1.23 -0.77 1.80; O 0.88 -1.70 1.70; In 2.05 0.74 -1.39; In -1.54 -0.37 -2.08; O 0.65 -0.50 -2.56; O -1.49 1.76 -1.42; In 0.11 2.86 -0.31; O -1.29 1.23 2.43; O 2.71 -1.21 -0.73; In 2.14 1.66 1.96", "imaginary_wavenumber_cm⁻¹": 822}, "end": {"hydrogen_is": "a hydroxyl", "hydrogen": [{"nearest_O_Å": 0.971, "next_O_Å": 2.25, "between_those_O_Å": 2.9, "nearest_O's_metals": "In at 2.15 Å (6 O), In at 2.22 Å (6 O), In at 2.32 Å (6 O)", "Bader_charge_e": 0.59}]}, "end_over_the_start_eV": {"r²SCAN": 0.28, "HSE06": 0.34, "DD-PBE0": 0.33, "HISS": 0.31, "HSE06, relaxed": 0.34}, "barrier_eV": {"r²SCAN": 0.63, "HSE06": 0.63, "DD-PBE0": 0.63, "HISS": 0.63, "HSE06, relaxed": 0.62}, "barrier's_range_across_methods": {"eV": 0.02, "percent_of_their_mean": 2}, "zero-point_change_eV": -0.11, "rates": {"100 °C": {"prefactor_THz": 260.0, "log10_of_the_rate_per_second": {"r²SCAN": 5.9, "HSE06": 5.9, "DD-PBE0": 5.9, "HISS": 5.9, "HSE06, relaxed": 6.1}, "range_in_decades": 0.2, "H's_rate_over_D's": 4.3}, "250 °C": {"prefactor_THz": 83.0, "log10_of_the_rate_per_second": {"r²SCAN": 7.8, "HSE06": 7.9, "DD-PBE0": 7.8, "HISS": 7.8, "HSE06, relaxed": 8.0}, "range_in_decades": 0.1, "H's_rate_over_D's": 2.8}, "400 °C": {"prefactor_THz": 46.0, "log10_of_the_rate_per_second": {"r²SCAN": 8.9, "HSE06": 9.0, "DD-PBE0": 8.9, "HISS": 8.9, "HSE06, relaxed": 9.0}, "range_in_decades": 0.1, "H's_rate_over_D's": 2.3}}}, {"hop": "the proton moves to another O", "saddles_on_the_way": 3, "H_moves_Å": [1.39], "film's_change": {"furthest_move": "O by 0.79 Å", "move_over_0.5_Å": "5 O and 3 In", "bonds_broken": "7 In–O", "bonds_made": "7 In–O"}, "saddle": {"its_unstable_mode_moves_most": "H", "hydrogen": [{"nearest_O_Å": 1.256, "next_O_Å": 1.28, "between_those_O_Å": 2.53, "nearest_O's_metals": "In at 2.10 Å (5 O), In at 2.14 Å (6 O), In at 2.17 Å (6 O)", "Bader_charge_e": 0.6}], "atoms_within_3.5_Å_of_the_moving_H_xyz": "H 0.00 0.00 0.00; O 1.25 0.02 -0.16; O -1.28 -0.04 0.01; O 0.30 -0.31 2.16; O 0.10 0.89 -2.32; In 1.12 -1.06 -1.96; O 0.14 2.39 0.85; O 0.06 -2.45 -0.80; In -1.51 0.87 1.93; In 1.32 2.07 -0.88; In -2.00 1.01 -1.72; In -0.06 -2.35 1.62; In 2.45 -0.33 1.56; In -2.10 -2.18 -0.83", "imaginary_wavenumber_cm⁻¹": 1294}, "end": {"hydrogen_is": "a hydroxyl", "hydrogen": [{"nearest_O_Å": 0.993, "next_O_Å": 1.69, "between_those_O_Å": 2.51, "nearest_O's_metals": "In at 2.13 Å (6 O), In at 2.17 Å (5 O), In at 2.22 Å (6 O)", "Bader_charge_e": 0.62}]}, "end_over_the_start_eV": {"r²SCAN": 0.2, "HSE06": 0.21, "DD-PBE0": 0.21, "HISS": 0.2, "HSE06, relaxed": 0.22}, "barrier_eV": {"r²SCAN": 0.82, "HSE06": 0.87, "DD-PBE0": 0.87, "HISS": 0.96, "HSE06, relaxed": 0.87}, "barrier's_range_across_methods": {"eV": 0.15, "percent_of_their_mean": 17}, "zero-point_change_eV": -0.11, "rates": {"100 °C": {"prefactor_THz": 230.0, "log10_of_the_rate_per_second": {"r²SCAN": 3.3, "HSE06": 2.6, "DD-PBE0": 2.6, "HISS": 1.4, "HSE06, relaxed": 2.6}, "range_in_decades": 2.0, "H's_rate_over_D's": 7.7}, "250 °C": {"prefactor_THz": 40.0, "log10_of_the_rate_per_second": {"r²SCAN": 5.7, "HSE06": 5.2, "DD-PBE0": 5.2, "HISS": 4.3, "HSE06, relaxed": 5.2}, "range_in_decades": 1.4, "H's_rate_over_D's": 3.6}, "400 °C": {"prefactor_THz": 18.0, "log10_of_the_rate_per_second": {"r²SCAN": 7.2, "HSE06": 6.8, "DD-PBE0": 6.8, "HISS": 6.1, "HSE06, relaxed": 6.8}, "range_in_decades": 1.1, "H's_rate_over_D's": 2.6}}}, {"hop": "the proton moves to another O", "saddles_on_the_way": 4, "H_moves_Å": [3.53], "film's_change": {"furthest_move": "In by 1.26 Å", "move_over_0.5_Å": "4 In and 5 O", "bonds_broken": "9 In–O", "bonds_made": "8 In–O"}, "saddle": {"its_unstable_mode_moves_most": "H", "hydrogen": [{"nearest_O_Å": 1.208, "next_O_Å": 1.27, "between_those_O_Å": 2.48, "nearest_O's_metals": "In at 2.23 Å (6 O), In at 2.25 Å (5 O), In at 2.25 Å (6 O)", "Bader_charge_e": 0.59}], "atoms_within_3.5_Å_of_the_moving_H_xyz": "H 0.00 0.00 0.00; O -0.72 -0.02 0.97; O 0.81 0.14 -0.97; In 1.81 1.31 0.44; In -2.19 0.64 -0.59; O 0.78 -2.51 -0.12; In -0.91 -2.26 1.11; O -2.34 -1.61 -0.51; O -1.30 0.64 -2.55; In 0.72 -1.98 -2.14; O -1.52 2.68 -0.47; In 0.78 1.19 -2.94; O 1.64 0.40 2.82; O 3.36 -0.09 0.62; In -2.11 0.57 2.64; O 1.07 2.94 1.44", "imaginary_wavenumber_cm⁻¹": 1091}, "end": {"hydrogen_is": "a hydroxyl", "hydrogen": [{"nearest_O_Å": 0.992, "next_O_Å": 1.7, "between_those_O_Å": 2.68, "nearest_O's_metals": "In at 2.17 Å (5 O), In at 2.29 Å (6 O), In at 2.45 Å (6 O)", "Bader_charge_e": 0.61}]}, "end_over_the_start_eV": {"r²SCAN": 0.04, "HSE06": 0.0, "DD-PBE0": 0.0, "HISS": -0.08, "HSE06, relaxed": 0.01}, "barrier_eV": {"r²SCAN": 0.9, "HSE06": 0.94, "DD-PBE0": 0.94, "HISS": 0.99, "HSE06, relaxed": 0.94}, "barrier's_range_across_methods": {"eV": 0.09, "percent_of_their_mean": 9}, "zero-point_change_eV": -0.13, "other_saddles_that_slow_it": [{"over_r²SCAN's_highest_eV": {"r²SCAN": -0.07, "HSE06": -0.15, "DD-PBE0": -0.15, "HISS": -0.22}, "imaginary_wavenumber_cm⁻¹": 590, "zero-point_change_eV": -0.01, "prefactor_THz": {"100 °C": 22.0, "250 °C": 21.0, "400 °C": 22.0}}], "rates": {"100 °C": {"prefactor_THz": 550.0, "log10_of_the_rate_per_second": {"r²SCAN": 2.1, "HSE06": 2.0, "DD-PBE0": 1.9, "HISS": 1.4, "HSE06, relaxed": 1.9}, "range_in_decades": 0.7, "H's_rate_over_D's": 2.8}, "250 °C": {"prefactor_THz": 130.0, "log10_of_the_rate_per_second": {"r²SCAN": 5.1, "HSE06": 5.0, "DD-PBE0": 4.9, "HISS": 4.6, "HSE06, relaxed": 5.0}, "range_in_decades": 0.5, "H's_rate_over_D's": 2.3}, "400 °C": {"prefactor_THz": 61.0, "log10_of_the_rate_per_second": {"r²SCAN": 6.8, "HSE06": 6.7, "DD-PBE0": 6.7, "HISS": 6.4, "HSE06, relaxed": 6.7}, "range_in_decades": 0.4, "H's_rate_over_D's": 2.0}}, "notes": ["Its rates, and H's over D's (in r²SCAN), count the other saddle given too, while the barrier and the prefactor beside them are those of r²SCAN's highest alone. A height over it is from single points at both saddles, as the search left them, with spin tested only at a narrow gap. Relaxed HSE06 takes HSE06's."]}, {"hop": "the proton moves to another O", "saddles_on_the_way": 5, "at_the_highest": "a rearrangement on the way", "H_moves_Å": [3.71], "film's_change": {"furthest_move": "In by 1.07 Å", "move_over_0.5_Å": "2 In and 1 O", "bonds_broken": "4 In–O", "bonds_made": "5 In–O"}, "saddle": {"its_unstable_mode_moves_most": "O", "hydrogen": [{"nearest_O_Å": 1.007, "next_O_Å": 1.71, "between_those_O_Å": 2.71, "nearest_O's_metals": "In at 2.04 Å (5 O), In at 2.13 Å (6 O)", "Bader_charge_e": 0.6}], "moving_O's_metals": "Sc at 2.00 Å (5 O), In at 2.10 Å (6 O), In at 2.60 Å (6 O)", "atoms_within_3.5_Å_of_the_moving_O_xyz": "O 0.00 0.00 0.00; Sc -0.91 -0.24 1.76; In 1.47 0.56 -1.39; In -1.24 2.29 -0.02; In 1.09 -2.49 0.34; O 0.69 2.58 -0.87; O -0.18 -2.08 1.88; O -2.27 1.20 1.33; O 0.65 0.86 2.75; O 1.89 -1.63 -1.58; O 0.24 0.26 -3.10; O 2.99 0.99 0.00; In 2.62 0.46 2.05; O -0.42 -3.22 -1.18", "imaginary_wavenumber_cm⁻¹": 103}, "end": {"hydrogen_is": "a hydroxyl", "hydrogen": [{"nearest_O_Å": 0.988, "next_O_Å": 1.75, "between_those_O_Å": 2.72, "nearest_O's_metals": "Sc at 2.04 Å (5 O), In at 2.16 Å (6 O)", "Bader_charge_e": 0.6}]}, "end_over_the_start_eV": {"r²SCAN": -0.29, "HSE06": -0.28, "DD-PBE0": -0.28, "HISS": -0.29, "HSE06, relaxed": -0.28}, "barrier_eV": {"r²SCAN": 0.93, "HSE06": 0.85, "DD-PBE0": 0.86, "HISS": 0.82, "HSE06, relaxed": 0.86}, "barrier's_range_across_methods": {"eV": 0.11, "percent_of_their_mean": 13}, "zero-point_change_eV": 0.02, "rates": {"100 °C": {"prefactor_THz": 0.83, "log10_of_the_rate_per_second": {"r²SCAN": -0.7, "HSE06": 0.4, "DD-PBE0": 0.3, "HISS": 0.9, "HSE06, relaxed": 0.4}, "range_in_decades": 1.5, "H's_rate_over_D's": 1.0}, "250 °C": {"prefactor_THz": 0.91, "log10_of_the_rate_per_second": {"r²SCAN": 3.0, "HSE06": 3.7, "DD-PBE0": 3.7, "HISS": 4.1, "HSE06, relaxed": 3.7}, "range_in_decades": 1.1, "H's_rate_over_D's": 1.1}, "400 °C": {"prefactor_THz": 0.92, "log10_of_the_rate_per_second": {"r²SCAN": 5.0, "HSE06": 5.6, "DD-PBE0": 5.5, "HISS": 5.8, "HSE06, relaxed": 5.6}, "range_in_decades": 0.9, "H's_rate_over_D's": 1.1}}}]}, {"charge": "−1", "start": {"hydrogen_is": "H on metal", "hydrogen": [{"nearest_O_Å": 2.327, "its_metals": "In at 1.79 Å (5 O)", "Bader_charge_e": -0.44}]}, "search": "22 relaxations at neighbouring places, 13 NEBs and 18 saddles", "ionising": "It can give electrons to the conduction band, as it becomes a hydroxyl. In r²SCAN the lowest such way found has its top 0.84 eV over the start. That is only an upper bound, and has no rate, since the band lies well over its true edge at this k-point.", "hops": [{"hop": "H moves among the metals", "saddles_on_the_way": 1, "H_moves_Å": [3.3], "film's_change": {"furthest_move": "O by 0.53 Å", "move_over_0.5_Å": "1 O"}, "saddle": {"its_unstable_mode_moves_most": "H", "hydrogen": [{"nearest_O_Å": 2.336, "its_metals": "In at 2.13 Å (5 O), In at 2.20 Å (6 O), Sc at 2.46 Å (6 O)", "Bader_charge_e": -0.52}], "atoms_within_3.5_Å_of_the_moving_H_xyz": "H 0.00 0.00 0.00; In 0.76 1.82 0.81; In 0.06 -1.50 1.61; O -0.30 0.65 2.22; O 0.15 1.98 -1.25; Sc -1.75 0.85 -1.51; O 0.62 -2.41 -0.27; O -2.27 -1.24 -1.14; In -0.50 -2.15 -1.96; O 2.53 -0.19 -1.58; O -0.54 0.02 -3.02; Sc 1.17 1.02 -2.66; O -2.51 1.88 0.10; O -2.10 -1.51 1.80; O 2.29 -1.38 1.76; In -2.46 0.82 1.98; In 2.69 -1.89 -0.25", "imaginary_wavenumber_cm⁻¹": 211}, "end": {"hydrogen_is": "H on metal", "hydrogen": [{"nearest_O_Å": 2.268, "its_metals": "In at 1.92 Å (5 O), Sc at 2.05 Å (5 O), Sc at 2.11 Å (6 O)", "Bader_charge_e": -0.55}]}, "end_over_the_start_eV": {"r²SCAN": 0.25, "HSE06": 0.28, "DD-PBE0": 0.28, "HISS": 0.31, "HSE06, relaxed": 0.28}, "barrier_eV": {"r²SCAN": 0.66, "HSE06": 0.67, "DD-PBE0": 0.67, "HISS": 0.76, "HSE06, relaxed": 0.66}, "barrier's_range_across_methods": {"eV": 0.11, "percent_of_their_mean": 15}, "zero-point_change_eV": -0.05, "rates": {"100 °C": {"prefactor_THz": 100.0, "log10_of_the_rate_per_second": {"r²SCAN": 5.1, "HSE06": 4.9, "DD-PBE0": 4.9, "HISS": 3.7, "HSE06, relaxed": 5.1}, "range_in_decades": 1.4, "H's_rate_over_D's": 1.5}, "250 °C": {"prefactor_THz": 81.0, "log10_of_the_rate_per_second": {"r²SCAN": 7.6, "HSE06": 7.4, "DD-PBE0": 7.4, "HISS": 6.6, "HSE06, relaxed": 7.6}, "range_in_decades": 1.0, "H's_rate_over_D's": 1.4}, "400 °C": {"prefactor_THz": 72.0, "log10_of_the_rate_per_second": {"r²SCAN": 8.9, "HSE06": 8.8, "DD-PBE0": 8.8, "HISS": 8.1, "HSE06, relaxed": 8.9}, "range_in_decades": 0.8, "H's_rate_over_D's": 1.3}}}]}], "note_on_the_runs": "A run of rough relaxations has up to four, with the time of all and the steps of the longest.", "run_times": ["rough r²SCAN relaxations of a search, in our DFT code, 10 runs (151 atoms): 125 to 1,242 s each on 4 vCPUs (AMD EPYC, Intel Xeon).", "rough r²SCAN bands, with their saddles and descents, in our DFT code, 51 runs (151 atoms): 164 to 5,187 s each on 4 vCPUs (AMD EPYC, AMD EPYC 9755, Intel Xeon).", "r²SCAN saddle search and single point, in our DFT code, 8 runs (151 atoms): 270 to 1,426 s each on 8 vCPUs (AMD EPYC, Intel Xeon).", "single points in HSE06, DD-PBE0, HISS, with the search for lower states, in our DFT code, 8 runs (151 atoms): 42 to 63 s each on one H100.", "HSE06 saddle search and single point, in our DFT code, 6 runs (151 atoms): 29 to 35 s each on one H100.", "r²SCAN relaxation and single point, in our DFT code, 6 runs (151 atoms): 204 to 328 s each on 8 vCPUs (AMD EPYC, Intel Xeon).", "single points in HSE06, DD-PBE0, HISS, with the search for lower states, in our DFT code, 4 runs (151 atoms): 650 to 1,173 s each on 16 vCPUs (AMD EPYC, AMD EPYC 9755).", "HSE06 relaxation and single point, in our DFT code, 3 runs (151 atoms): 407 to 496 s each on 16 vCPUs (AMD EPYC, Intel Xeon).", "the whole cell's rough r²SCAN force constants, by finite differences, in our DFT code, 10 runs (151 atoms): 156 to 216 s each on one H100.", "HSE06 relaxation and single point, in our DFT code, 3 runs (151 atoms): 22 to 30 s each on one H100.", "single points in r²SCAN, HSE06, DD-PBE0, HISS, with the search for lower states, in our DFT code, 4 runs (151 atoms): 50 to 65 s each on one H100."]}